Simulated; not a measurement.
{"formula": "Sc2CuAg3", "space_group": "P4mm", "property": "orbital make-up of the electronic states", "method": {"name": "r²SCAN, with Löwdin's projections of the states", "program": "our DFT code", "known_error": "In our tests on 61 crystals, our DFT code and VASP agreed within 0.05 eV on a centre and 1 point on a share nine times in ten, but another choice of orbitals often changes a share by 10 to 60% of itself, and typically moves a centre by 0.1 eV, or by 0.3 for an early metal's d and 0.7 for a metal's p."}, "notes": ["Our DFT code projects the states on free atoms' orbitals, made orthogonal by Löwdin's method, and our own script averages over energy, so counts and shares are approximate.", "A shell's centre is the mean energy of the middle 80% of its filled states, over all its element's atoms, and its marks are the means around their 10% and 90% points. Its count includes its share of the bonds, so a formally empty shell has one too.", "Energies are from the Fermi level, and states are counted down to −12 eV, or −17 for Sc 3d. A shell may have gaps between its marks, so its centre is a mean and needn't be a level. Weight in a distant band can pull a mark far out, and the centre too.", "Densities of states are of both spins, and are converged to about 5%, except beside narrow peaks and in dips. Those at the Fermi level are averaged over about 0.1 eV, so beside a steep edge they take in its tail.", "The d shell of Sc is wide enough to take in part of the neighbours' states, so its weight in the filled states and at the Fermi level can be too high."], "caution": "Some of these results are doubtful; see the notes after them.", "structure": {"cell": {"a": 3.468, "c": 8.804}, "sites": [["Sc", "1a", 0, 0, 0], ["Sc", "1b", 0.5, 0.5, 0.4837], ["Cu", "1a", 0, 0, 0.3285], ["Ag", "1a", 0, 0, 0.6549], ["Ag", "1b", 0.5, 0.5, 0.17], ["Ag", "1b", 0.5, 0.5, 0.827]], "relaxed_in": "r²SCAN", "starting_structure": "a calculated one from the Open Quantum Materials Database"}, "values": {"filled_shells": {"Sc 3d": {"electrons_per_atom": 1.9, "centre_eV": -1.97, "lower_mark_eV": -5.6, "upper_mark_eV": -0.3}, "Cu 3d": {"electrons_per_atom": 9.7, "centre_eV": -3.02, "lower_mark_eV": -3.8, "upper_mark_eV": -2.6}, "Ag 4d": {"electrons_per_atom": 9.8, "centre_eV": -5.33, "lower_mark_eV": -6.1, "upper_mark_eV": -4.2}}, "states_at_the_fermi_level_per_eV_per_atom": 0.35, "mean_states_per_eV_per_atom_in_ranges_from_the_fermi_level": {"−1.5 to 0 eV": 0.43, "−0.3 to 0 eV": 0.38, "0 to 0.3 eV": 0.36, "0 to 1.5 eV": 0.51}, "shares_at_the_fermi_level_percent": {"Sc 3d": 52, "Ag 4d": 3, "Cu 3d": 2, "the rest": 43}, "states_at_the_fermi_level_per_eV_per_atom_of_its_element": {"Sc 3d": 0.56, "Cu 3d": 0.036, "Ag 4d": 0.022}}, "ground_state": {"method": "r²SCAN", "program": "our DFT code", "energy_above_hull_meV_per_atom": 20, "magnetic_order": "none"}, "notes_on_the_results": {"notes": ["Within 1.5 eV of the Fermi level the density of states, per eV and atom and averaged over about 0.1 eV, is highest (1.33) at the upper end of that range. Within 1.5 eV of the Fermi level it is lowest (0.23) at +0.50 eV.", "The rest of the states lies in shells that aren't named, such as most elements' outer s, or in no orbital, as between the atoms. At the Fermi level it is so large that the named shells are a poor description. Most metals' empty p shells aren't projected on, so their neighbours' counts and shares take in part of that weight."]}, "run_times": {"this_property": ["Our DFT code, r²SCAN single point with density of states (6 atoms, 400 k-points, 2,888-point k-mesh for the density of states): 74 s on 4 vCPUs (AMD EPYC)."]}}